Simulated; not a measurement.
{"formula": "Na3Ga3Te2O12", "space_group": "Ia-3d", "property": "spin–orbit splittings at the band edges", "method": {"name": "r²SCAN with spin–orbit coupling", "program": "dft", "known_error": "In our tests on 11 semiconductors with no atom heavier than tellurium, r²SCAN's split-off energies were typically 5% under the measured ones (in Carrier and Wei, arXiv:cond-mat/0403409), while its gaps are usually too narrow, and its spin splittings have had only one test against measurement (Sakano et al., arXiv:1205.3005)."}, "notes": ["The bands, and so the gap, were made self-consistent with spin–orbit coupling, with no atom moved.", "The crystal has an inversion, which with time reversal keeps every level twofold, so no band's spins are split.", "The remaining notes are on the crystal's structure and ground state.", "The gap in r²SCAN is typically 20 to 30% too narrow, by our tests."], "values": {"r²SCAN_gap_without_the_coupling_eV": 2.87, "r²SCAN_gap_with_the_coupling_eV": 2.87, "valence_top_at": "Γ", "conduction_bottom_at": "Γ", "valence_spin_splitting_meV": 0, "valence_spin_splitting_coefficient_α_eV_Å": 0, "conduction_spin_splitting_meV": 0, "conduction_spin_splitting_coefficient_α_eV_Å": 0}, "structure": {"cell": {"a": 12.372}, "sites": [["Na", "24c", 0.125, 0, 0.25], ["Ga", "24d", 0.375, 0, 0.25], ["Te", "16a", 0, 0, 0], ["O", "96h", 0.0304, 0.0465, 0.6451]], "relaxed_in": "r²SCAN", "starting_structure": "a calculated one from the Materials Project"}, "ground_state": {"method": "r²SCAN", "program": "dft", "energy_above_hull_meV_per_atom": 0, "magnetic_order": "none"}, "notes_on_the_results": {"notes": ["Without the coupling, the valence edge at Γ is a threefold level. With it, the second pair of levels there lies under 1 meV lower than the first, and the third 5.4 meV lower. The closest fit to one threefold level has a split-off energy of 5.4 meV. That doesn't count as a value, since without the coupling another level lies only 152 meV beyond it, and may be among those pairs.", "Without the coupling, the conduction edge isn't a threefold level that lies clear of the other bands, so it gets no split-off energy."]}, "run_times": {"this_property": ["r²SCAN+SOC single point with band energies (80 atoms, 3×3×3 k-mesh, with a search for the band edges over many further k-points): 45 s on 16 vCPUs (AMD EPYC)."]}}